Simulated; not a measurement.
{"property": "core-level binding energies and their shifts (XPS)", "surface": "GaAs(100)-(2×2), ending in As dimers with one H each", "species": "The face's own top atoms, with nothing added.", "structure_from": "r²SCAN+rVV10 in our DFT code relaxed it.", "series": ["Core levels of H-ended (100) faces, changing the semiconductor"], "slab": "The slab was cut from the bulk crystal, with 9 atomic layers and a back of As dimers with one H each, which fills its bands. The lowest 4 layers and their H are held. Here its cell has 40 As, 32 Ga and 8 H in all, on 1.28 nm².", "definition": "A binding energy is the energy that takes one electron out of that atom's core shell, with the other electrons relaxed and the nuclei held, as in the main line of an X-ray photoelectron spectrum (XPS). It counts from the clean face's vacuum level, with the substrate's own lines held where they are on the clean face, as spectra are aligned in practice. A measured spectrum counts from the sample's Fermi level, and so lies several eV lower, so it's the distances between the lines here, the substrate's included, that compare with one. A shift is this line less the other, so that a positive one is a higher binding energy. Its initial-state part is the change in the depth of the shell's Kohn–Sham level without a hole, and its final-state part is the rest, which is negative where the hole is better screened. Satellites, multiplets and vibrations are left out.", "method": "Plane-wave PAW DFT in VASP 6.6.1, in r²SCAN, HSE06 and PBEsol, all on that one structure, with a cutoff of 450 eV, real-space projectors, Gaussian smearing of 0.05 eV, a shifted 2×2 mesh, and the Coulomb kernel cut off across the vacuum. The PAW files are As_GW, Ga_d and H. Each energy is the difference of two self-consistent total energies, with and without the hole (ΔSCF). The hole is spherical and has no spin, and the rest of the core is frozen. The runs have no spin. The electron leaves the slab. Our own classical correction turns the thin slab, with a hole in every cell, into a thick solid with one hole. It treats the hole as a charge in a layered dielectric (after Komsa and Pasquarello, Phys. Rev. Lett. 110, 095505, 2013), whose permittivity is the slab's own answer to a field in r²SCAN. With a hole the bands' fillings are held, with few or no empty bands, so VASP's warnings of too few bands and of their order are expected. The energy is minimised until a step gains under 3 meV, or for at most 16 steps (twice, if those still gain over 30), in PBEsol from the ground state's orbitals, and then in each other functional from the last one's. That aims at the state which grows out of the ground state, though where the hole pulls an empty level down, electrons can drift into it. HSE06 took one point of that mesh, plus r²SCAN's change from there to the whole mesh. Charges are Bader's, from critic2, and count the hole's own. They're only a rough guide to a shift, since a hole makes its atom's basin swell, and the border between two atoms of one element moves easily. A bond here is a distance within about 0.4 Å of the sum of two covalent radii.", "scale": "The calculation gives only differences, so each functional is made to match one measured line of each element, which no shift depends on: As 3d5/2 at 41.7 eV from the Fermi level in arsenic (as given by the X-Ray Data Booklet), with HSE06 made to match r²SCAN on AsH3 gas instead; Ga 2p3/2 at 1116.4 eV from the Fermi level in gallium (as given by the X-Ray Data Booklet), with HSE06 made to match r²SCAN on GaMe3 gas instead. ", "known_errors": "Our lab check was on bare and ended faces of Si, Ge, diamond and SiC, small organic molecules on Si and Ge, and bare III–V faces. r²SCAN missed 31 measured shifts between two lines of one element in one sample by 0.12 eV on average, or 25% of their mean size (HSE06 by 0.12 eV and PBEsol by 0.14 eV), and by 0.6 at most, and had the right sign in 24 of the 25 of 0.2 eV or more. It missed 6 distances between lines of unlike elements by 0.17 eV on average, or 0.06% (HSE06 by 0.16 eV and PBEsol by 0.24 eV), and by 0.3 at most. In a change of those from one species or surface to another it missed by 0.23 eV, or 25% of the changes' mean size. That met our own marks. It had no case like this one, with such a species on this sort of substrate, so these values' errors may be larger. The scale of As and Ga is set in a metallic crystal, and carries over to other materials less well. On such scales r²SCAN's binding energies of gases were off from measurements by -0.1 to +0.1 eV for Sn, -1.2 to -0.3 eV for Ti, -1.1 to -0.3 eV for Cr, +0.3 to +0.4 eV for Fe and +0.2 to +0.9 eV for Co (at most 0.3%), and no other element was tested. A distance between such a line and another element's has that error too, and shifts between like compounds should be surer. On the molecules by which we chose the PAW files, r²SCAN's shifts differed on average from those of all-electron PySCF, whose whole core relaxes, by 0.07 eV for As (3%; 3 molecules; 0.03 eV in the final-state part alone) and 0.04 eV for Ga (2%; 4 molecules; 0.29 eV in the final-state part alone). In tests on a few insulators and semiconductors, a line moved by 0.03 eV on average and 0.16 at most with the holes twice as far apart, at the same coverage (21 holes, in PBEsol); by 0.03 eV on average and 0.10 at most with a thicker slab (9 holes, in PBEsol); by 0.01 eV on average and 0.08 at most with a finer k-mesh (15 holes, in PBEsol); by 0.03 eV on average and 0.13 at most with a cutoff of 600 eV and exact projectors (9 holes, in r²SCAN). Between our thin slabs of one compound, the distance of the substrate's own lines from each other varies by up to about 0.4 eV (0.7 in SrTiO₃). A line also depends on its structure: bonds 0.02 Å shorter moved one molecule's Hf 4f by 0.22 eV.", "substrate": {"about": "Its own lines are of a hole on one atom near the clean slab's middle, which is only 6 Å under its outermost atoms, moved by their initial-state shifts to the mean of that element's atoms there.", "binding_energy_eV": {"Ga 2p3/2": {"r²SCAN": 1121.48, "HSE06": 1121.52, "PBEsol": 1121.33}, "As 3d5/2": {"r²SCAN": 45.49, "HSE06": 45.55, "PBEsol": 45.55}}, "standard_deviation_of_those_atoms'_levels_in_r²SCAN_eV": {"Ga": 0.08, "As": 0.01}, "electronic_permittivity_in_the_slab's_middle_in_r²SCAN": 11.6}, "lines": [{"line": "As 3d5/2", "atom": "As1", "which_is": "As bonded to H, As and 2 Ga", "atoms_like_it_with_itself": 4, "bond_lengths_ang": {"H": [1.51], "As": [2.49], "Ga": [2.51, 2.51]}, "height_over_the_clean_face's_outermost_heavy_atom_ang": -0.4, "binding_energy_eV": {"r²SCAN": 46.29, "HSE06": 46.35, "PBEsol": 46.25}, "shifts": [{"from": "the substrate's own line", "eV": {"r²SCAN": 0.81, "HSE06": 0.8, "PBEsol": 0.69}, "initial-state_part_in_r²SCAN_eV": 0.54, "final-state_part_in_r²SCAN_eV": 0.27}], "in_r²SCAN": {"bader_charge_without_and_with_the_hole_e": [-0.09, -0.27], "correction_for_the_hole's_images_already_included_eV": 2.65}}, {"line": "Ga 2p3/2", "atom": "Ga2", "which_is": "Ga bonded to 4 As", "atoms_like_it_with_itself": 8, "bond_lengths_ang": {"As": [2.43, 2.46, 2.5, 2.51]}, "height_over_the_clean_face's_outermost_heavy_atom_ang": -1.6, "binding_energy_eV": {"r²SCAN": 1121.55, "HSE06": 1121.6, "PBEsol": 1121.38}, "shifts": [{"from": "the substrate's own line", "eV": {"r²SCAN": 0.07, "HSE06": 0.09, "PBEsol": 0.06}, "initial-state_part_in_r²SCAN_eV": -0.06, "final-state_part_in_r²SCAN_eV": 0.13}], "in_r²SCAN": {"bader_charge_without_and_with_the_hole_e": [0.68, 0.58], "correction_for_the_hole's_images_already_included_eV": 2.6}}, {"line": "As 3d5/2", "atom": "As3", "which_is": "As bonded to 2 Ga and As", "atoms_like_it_with_itself": 4, "bond_lengths_ang": {"Ga": [2.46, 2.46], "As": [2.49]}, "height_over_the_clean_face's_outermost_heavy_atom_ang": 0.0, "binding_energy_eV": {"r²SCAN": 45.59, "HSE06": 45.67, "PBEsol": 45.62}, "shifts": [{"from": "the substrate's own line", "eV": {"r²SCAN": 0.1, "HSE06": 0.12, "PBEsol": 0.07}, "initial-state_part_in_r²SCAN_eV": 0.0, "final-state_part_in_r²SCAN_eV": 0.1}], "in_r²SCAN": {"bader_charge_without_and_with_the_hole_e": [-0.35, -0.48], "correction_for_the_hole's_images_already_included_eV": 2.62}}], "agreement_of_the_functionals": {"shifts_whose_sign_they_agree_on": 1, "shifts_whose_sign_they_disagree_on": 0, "other_shifts_within_0.1_eV_of_zero_in_one_or_more": 2, "their_mean_span": "0.06 eV, or 20% of the shifts' mean size"}, "structure": {"about": "In Å, with z along the outward normal. The atoms with lines are numbered, and the slab's nearest atoms follow.", "cell_ang": [[11.295, 0.0, 0.0], [0.0, 11.295, 0.0], [0.0, 0.0, 24.0]], "atoms": ["As1 0.00 0.00 0.00", "Ga2 -3.40 0.79 -1.15", "As3 -7.39 -3.92 0.41", "H 0.32 -0.35 1.44", "As -2.22 -0.59 -2.78", "Ga -9.05 -4.86 -1.16", "Ga -6.43 -2.25 -1.12", "As -1.74 1.73 0.41", "As -5.65 -5.65 0.00", "As -5.05 2.23 -2.35", "Ga 1.98 1.06 -1.12", "Ga -1.05 -1.97 -1.15", "As -4.45 -1.18 0.00", "H -5.33 -6.00 1.43", "H -4.77 -0.83 1.43", "As 0.60 2.23 -2.75"]}, "run_times": ["the ground state of a slab in VASP, in PBEsol and then r²SCAN, with its answer to a field (80 atoms): 675 s on 16 vCPUs (AMD EPYC).", "the ground state of a slab in VASP, in PBEsol and then r²SCAN and then HSE06 (80 atoms): 1,440 s on 16 vCPUs (AMD EPYC).", "a core hole of a slab in VASP, in PBEsol and then r²SCAN, 5 runs (80 atoms): 272 to 618 s each on 16 vCPUs (AMD EPYC, Intel Xeon).", "a core hole of a slab in VASP, in PBEsol and then r²SCAN and then HSE06, 5 runs (80 atoms): 1,106 to 2,076 s each on 16 vCPUs (AMD EPYC, Intel Xeon)."]}